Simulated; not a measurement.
{"formula": "BaAu2SiTe4", "space_group": "I222", "property": "lattice thermal conductivity", "of": {"temperature_K": 600}, "method": {"name": "the phonons' Boltzmann equation with three-phonon, four-phonon and isotope scattering, and wave-like tunnelling between branches, on forces from r²SCAN+rVV10", "program": "The DFT code, phono3py 4.13 and FourPhonon 1.3, with our own scripts for the force constants", "known_error": "In our tests near 300 K, some in PBEsol, crystals that were too anharmonic for this method or had imaginary modes came out at 0.3 to 4 times the measured value."}, "notes": ["The crystal is taken as perfectly ordered, and any mixing of its elements on one kind of site, as in a solid solution, would usually lower the conductivity, and greatly if their masses differ widely.", "Wavevectors q are in the reciprocal axes of the conventional cell.", "The values leave out spin–orbit coupling.", "The remaining notes are on the crystal's structure and ground state.", "The ground state's two gaps alone don't show whether spin–orbit coupling has inverted the bands.", "Without spin–orbit coupling, a narrow gap in r²SCAN+rVV10 of a compound of Sb, Te, Hg or Tl can be too wide as well as too narrow."], "caution": "Some of these results are doubtful; see the notes after them.", "structure": {"cell": {"a": 7.174, "b": 8.279, "c": 8.738}, "sites": [["Ba", "2a", 0, 0, 0], ["Au", "4j", 0, 0.5, 0.1676], ["Si", "2c", 0, 0, 0.5], ["Te", "8k", 0.201, 0.1814, 0.6653]], "relaxed_in": "r²SCAN+rVV10", "starting_structure": "a calculated one from the Open Quantum Materials Database"}, "values": {"conductivity_W_per_m_K": null}, "ground_state": {"method": "r²SCAN+rVV10", "program": "dft", "energy_above_hull_meV_per_atom": 39, "magnetic_order": "none"}, "notes_on_the_results": {"notes": ["The conductivity isn't settled, since in displacements as large as thermal motion's at 600 K the cubic forces are 32.0% of the harmonic ones, and we trust force constants of the lattice at rest only up to 30%. The fitted force constants give no imaginary phonon.", "Its phonons' widths are on average 12.9% of their frequencies, where we trust this perturbation theory only up to 8%. Without four-phonon scattering, whose calculated rates are unsure once they are so high, the mean width would be 4.6%. The solution itself came to 0.31 W/(m K), as a mean over directions. That and the figures below may be far off, and count as no values. In our tests, crystals that were too anharmonic mostly came out at 0.4 to 0.9 times their measured conductivities, but CuI at 4 times. The force constants were fitted to the forces in 178 randomly displaced supercells, without the long-range forces of Born charges, for which the crystal's gap in r²SCAN+rVV10 is too narrow.", "By direction, the solution came to 0.43 W/(m K) along a, 0.20 along b and 0.31 along c.", "The heat capacity is 1.26 MJ/(m³ K). In displacements as large as classical thermal motion's, the cubic forces are 32% of the harmonic ones. The strongest bonds set that figure, which says little of a loosely held atom. Over all the modes, most of which carry little heat, the phonons' widths are on average 12.9% of their frequencies, and would be 4.6% without four-phonon scattering. Four-phonon collisions make 38% of the scattering of those that carry the heat.", "Half of the heat is carried by phonons below 25 cm⁻¹, and nine tenths below 73, in a spectrum that reaches 361 and whose widest gap runs from 181 to 333. Half is carried by free paths of over 1.9 nm, in modes that hold 3.6% of the heat capacity. Half is carried by phonons that are faster than 1.0 km/s, and half by those that live longer than 2.0 ps. These medians follow whichever modes still carry the heat, so more scattering can raise them. Those figures are of the mean over directions. In the worst one, half of the heat is carried by modes that hold 1.1% of the heat capacity, and the carriers' velocities have a median component that way of 0.71 km/s, and their lifetimes a median of 2.2 ps. In the best, those are 1.6%, 0.93 km/s and 2.0 ps.", "By frequency, in steps of 10 cm⁻¹ from zero, the shares of the heat are 16, 23, 15, 13, 14, 5, 3, 3, 3 and 2%, with 4% above 100. By branch, counted from the lowest at each wavevector, the first 6 carry 15, 25, 5, 13, 9 and 8%, and the other 18 together 24%.", "These are the 8 modes with the largest shares of the heat on this mesh of 1,458 wavevectors, each with its number of equivalent wavevectors, its frequency, speed and lifetime, and their joint share: branch 2 at q = (0, 0, 1/9), ×2, 6 cm⁻¹, 1.4 km/s, 74 ps, 2.6%; branch 4 at q = (1/9, 0, 0), ×2, 16 cm⁻¹, 2.8 km/s, 10 ps, 1.8%; branch 4 at q = (1/9, 0, 1/9), ×4, 18 cm⁻¹, 2.6 km/s, 6.9 ps, 1.8%; branch 2 at q = (1/9, 0, 1/9), ×4, 10 cm⁻¹, 1.4 km/s, 20 ps, 1.6%; branch 2 at q = (1/9, 1/9, 1/9), ×8, 10 cm⁻¹, 1.3 km/s, 13 ps, 1.5%; branch 2 at q = (1/9, 1/9, 0), ×4, 8 cm⁻¹, 1.2 km/s, 22 ps, 1.2%; branch 4 at q = (1/9, 1/9, 1/9), ×8, 22 cm⁻¹, 2.4 km/s, 3.2 ps, 1.2%; branch 4 at q = (1/9, 1/9, 0), ×4, 21 cm⁻¹, 2.7 km/s, 4.2 ps, 1.1%. The modes nearest Γ also stand for the longer waves that the mesh misses, so their shares, and those of the lowest frequencies, depend on the mesh. The four-phonon rates are sampled at random, so the lifetime and share of a mode that is scattered mostly that way can be far off.", "It would be 49% higher without four-phonon scattering, the same with one isotope of each element, and 1% lower by relaxation times, which treat every collision as resisting the flow. Tunnelling between modes gives 38% of it, or 0.12 W/(m K), which is left out of the shares of the heat above. Our own correction for the longest sound waves, which phono3py's mesh samples poorly, gives 5% of the conductivity. In grains of 100 nm, whose walls scatter every phonon, it is 0.30 W/(m K), or 97% as much. That includes 0.12 W/(m K) of tunnelling, which was calculated again with the walls' scattering added to the modes' widths. Of the heat in those grains, tunnelling aside, half is carried below 29 cm⁻¹ and nine tenths below 75, and the lowest three branches carry 42%. With tunnelling, the conductivity within such a grain is 0.41 W/(m K) along a, 0.19 along b and 0.29 along c. Tunnelling isn't calculated again for the mean values without four-phonon scattering and with one isotope of each element, but is held at 0.12 W/(m K).", "By the fitted force constants, the lowest optical mode at Γ is 12 cm⁻¹, with 34% of its kinetic energy on Au, 33% on Te and 32% on Ba; and the lowest mode of the waves that double the cell, at q = (1/2, 1/2, 0), is 14 cm⁻¹, with 54% of its kinetic energy on Te and 40% on Au. Under 40 cm⁻¹ the fit can be off by tens of cm⁻¹, and can hide a weak instability. A mode can be low because its atoms are heavy, so these shares needn't show which atom is held most loosely.", "At 600 K its phonons are strongly damped. Heat then also shifts their frequencies, which is left out, and can change the value by a third or more.", "A separate calculation of its harmonic spectrum, by frozen waves, found no imaginary mode at its own wavevectors."]}, "run_times": {"this_property": ["Drawing of randomly displaced supercells: 1 s on 4 vCPUs (AMD EPYC).", "r²SCAN+rVV10 single point, 182 runs: from 15 s (24 atoms, 24 k-points) to 60 s (40 atoms, 50 k-points) on 16 vCPUs, summing to 77 min.", "phono3py and FourPhonon, phonon Boltzmann transport with three-phonon scattering and randomly sampled four-phonon processes, after a fit of force constants to given forces (8 atoms, 1,458 three-phonon q-points): 7.2 min on 16 vCPUs (AMD EPYC).", "Together these used 23 vCPU-hours."]}}